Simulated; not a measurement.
{"property": "binding of a point defect to a dislocation", "host": "AlN", "host_structure": "wurtzite", "dislocation": "threading mixed (a+c) dislocation", "burgers_vector": "1/3⟨11-23⟩, 5.87 Å long", "line": "[0001]", "glide_plane": "{1-100}", "form": "a bonding that the learned potential proposed, split or spread over 8 Å", "defect": "interstitial Li", "series": ["Interstitials at the threading mixed (a+c) dislocation in AlN, by defect", "Interstitial Li at the dislocations of AlN, by dislocation"], "definition": "The defect's energy in the perfect crystal less that at its best place found at the core, each over the same cell without it, so that a positive value means attraction. The defect is defined by the atoms added and removed, and may take any shape. The main value has the Fermi level at the middle of each method's own gap, and on each side the charge that HSE06 makes stable there, among those found. The cores' own bands keep their filling.", "cell": "A periodic cell of 672 atoms, 10.0 Å long along the line, has two straight dislocations of opposite sign. Each lies 17 Å from the nearest other, and the cell was strained to cancel its mean stress, except along the line. One dislocation takes the defect.", "method": "Plane-wave PAW DFT in our DFT code, at 0 K, with no vibrations or spin–orbit coupling. Every run has a cutoff of 330 eV (the middle of its fade, and below the program's default for many elements) and Gaussian smearing of 0.01 eV. r²SCAN relaxed the structures, at its own lattice. The values in HSE06 and a dielectric-dependent r²SCAN hybrid (23.6% exact exchange, which is 1/ε∞ in r²SCAN) are single points on those. Each supercell's energy follows our DFT code's search for lower electronic states, magnetic ones included. The reference is a perfect supercell of 672 atoms with the same length along the line. Forces are under 0.02 eV/Å, at the k-point (¼, ¼, ¼). Charged cells have Kumagai and Oba's correction, with r²SCAN's static permittivity (a mean of 8.2), and the two cells are aligned by the potential at the atoms farthest from the cores. A charge counts only where our own test finds its carriers bound to the defect, and not spread through the cell or along a core. A carrier that only a hybrid's own relaxation would trap is missed.", "search": "At the core the learned potential PET-MAD made 96 relaxations, from unlike hollows and other places and from random leaps. At each charge of the main search another learned potential relaxed 76 starts. In 360 more in all, the interstitial had changed places with a near atom. DFT relaxed 40 structures: the lowest of those, and at other charges its own lowest and some with a bond opened. The perfect crystal was searched likewise, with 12 in DFT.", "known_errors": "This kind of calculation missed its small check against measurements. In Si, r²SCAN binds neutral O 44% and neutral B 90% more strongly than measured, and neutral Au 53% more weakly, though measurements average over sites. A weaker check of sites, mostly against images of nitride alloys, passed with 9 of 10: in eight cases in GaN, AlN and diamond (four from one experiment) r²SCAN puts the solute on the observed side of the core, as its size alone would, and in GaN it picks the dislocation that gathers more Al, but not the one that gathers more Mg. Binding energies in other hosts, and the charge levels, are unchecked. In 15 repeats, a cell with 1.8 times the atoms changed r²SCAN's binding by 0.025 eV (3%) on average, and by up to 0.08 eV (20%) for a charged dopant in GaAs. In 5, a longer line changed it by 0.016 eV (1%) on average. In 29 random cases, two searches from different seeds, one twice as wide and neither with exchanges of atoms, gave main values within 0.05 eV in 25. For a vacancy and an interstitial in SiC they differed by 0.6 and 0.7 eV (19 and 66%). In 6 cases the energy at some charge differed by over 0.1 eV, so the other charges and the levels are less sure. On 67 bindings in 14 semiconductors, r²SCAN in VASP differed by 0.024 eV (2%) on average, and at most by 0.18 eV (43%), for Cu in InP. That leaves out five in which VASP ended in another spin state, and those in which it gave no value. In 58 tests of r²SCAN, PBEsol and RPBE on small cells, these settings gave forces within 0.5% of those at 600 eV with the default cores.", "doubts": ["Some of these results are doubtful; see the notes after them."], "charge": {"at_the_core": 0, "in_the_perfect_crystal": 1}, "binding_energy_eV": {"r²SCAN": 1.85, "HSE06": 1.53, "dielectric-dependent r²SCAN hybrid": 1.89}, "by_charge": {"+2": {"r²SCAN at the core": "3 N at 1.89–1.96 Å, 1.0 μB, but not stable while the clean core is neutral, so the core itself may hold these carriers", "r²SCAN in the perfect crystal": "not calculated"}, "+1": {"r²SCAN at the core": "3 N + 1 Al at 1.92–2.27 Å, 0.0 μB", "r²SCAN in the perfect crystal": "3 N + 6 Al at 1.92–2.36 Å, 0.0 μB", "binding_eV": {"r²SCAN": 1.29, "HSE06": 1.22}}, "0": {"r²SCAN at the core": "2 N at 1.87 Å, 1.0 μB", "r²SCAN in the perfect crystal": "3 N + 3 Al at 1.85–2.27 Å, 1.0 μB, and metastable, as freeing carriers to a band gains 0.22 eV"}, "−1": {"r²SCAN at the core": "2 N at 1.85–1.89 Å, 0.0 μB", "r²SCAN in the perfect crystal": "3 N + 1 Al at 1.81–2.23 Å, 0.0 μB, and metastable, as freeing carriers to a band gains 0.65 eV"}, "−2": {"r²SCAN at the core": "2 N at 1.85–1.89 Å, 1.0 μB, but not stable while the clean core is neutral, so the core itself may hold these carriers", "r²SCAN in the perfect crystal": "not calculated"}, "−3": {"r²SCAN at the core": "3 N at 1.97–2.08 Å, 0.0 μB, but not stable while the clean core is neutral, so the core itself may hold these carriers", "r²SCAN in the perfect crystal": "leaves electrons in a band"}}, "charge_levels": {"about": "Transitions between the charges that count, in eV above the perfect crystal's valence edge, so with no shallow, hydrogen-like ones. HSE06 has only the charges that r²SCAN makes stable, or nearly so, in or near its gap, at the core or in the crystal. The core's are given only within the window in which the clean core stays neutral, as judged by the clean array's bands and by opening or forming a bond to trap two carriers, with like trials of one. Here it's narrowed by a deeper trap, which separate runs found by relaxing a guest's charged form without the guest.", "r²SCAN": {"crystal's_gap": 4.91, "in_the_perfect_crystal": "none found", "window": [0.9, 3.23], "at_the_core": {"+1/0": 1.89, "0/−1": 2.39}, "binding_eV_with_the_Fermi_level_at_the_window's_ends": [1.29, 3.47]}, "HSE06": {"crystal's_gap": 5.59, "in_the_perfect_crystal": "none found", "window": [1.35, 3.78], "at_the_core": {"+1/0": 2.49, "0/−1": 2.85}, "binding_eV_with_the_Fermi_level_at_the_window's_ends": [1.22, 3.45]}}, "by_place": {"about": "r²SCAN's binding at each unlike place that it relaxed, with the charge +1 there and in the perfect crystal.", "columns": ["x from the core's middle (Å)", "y", "the clean site's volume (% over the crystal's)", "nearest atoms", "binding (eV)"], "rows": [[-0.4, -2.3, 8.5, "3 N + 1 Al at 1.92–2.27 Å", 1.29], [-0.6, -2.6, 10.8, "3 N at 1.87–1.95 Å", 1.14], [-0.3, -1.7, 6.1, "5 N + 4 Al at 2.00–2.47 Å", 1.13], [0.0, -2.0, 7.2, "4 N + 4 Al at 2.04–2.53 Å", 1.11], [0.6, -4.1, 9.1, "3 N at 1.86–2.28 Å", 1.09], [-2.2, 0.7, -1.2, "3 N at 1.80–1.95 Å", 0.96], [-1.4, -4.4, 10.5, "3 N at 1.77–2.03 Å", 0.96], [1.7, 0.8, -0.9, "4 N + 2 Al at 1.98–2.45 Å"]]}, "structures_in_r²SCAN": {"about": "Of the main states. Atoms are given in Å from the guest, with z along the line, and at the core y normal to {1-100}. The crystal's nearest neighbours are 1.89 Å apart. An interstitial's clean site is the six nearest atoms of the clean cell. A Löwdin charge depends on its basis, and suits only a comparison of the two places.", "clean_core": {"period_ang": 4.98, "in_4.98_ang_of_line": {"rings_of_3_4_5_or_7_atoms": {"4": 2}, "atoms_without_their_four_usual_neighbours": {"Al bonded to 3 N": 2, "N bonded to 3 Al": 2}}, "shortest_and_longest_bonds_ang": {"Al–N": [1.78, 2.21]}, "least_and_greatest_bond_angle_deg": [82, 145]}, "at_the_core": {"ang_from_the_core's_middle": 4.0, "side": "away from the extra half-plane (stretched)", "clean_site's_Voronoi_volume_percent_over_the_crystal's": 9.1, "electron's_potential_energy_at_the_clean_site_over_the_far_atoms'_eV": -0.34, "nearest_atoms": "2 N at 1.87 Å", "host_atoms_that_moved_over_0.3_bonds": 5, "Lowdin_charge_e": 0.8, "moment_added_to_the_cell_muB": 1.0, "guest's_Hirshfeld_moment_muB": 0.02, "atoms": ["Li 0.00 0.00 0.00", "N 1.42 1.15 -0.38", "N -0.59 0.12 1.77", "N -0.84 -1.64 -1.48", "Al -1.19 0.14 -2.22", "Al -0.76 -1.80 1.87", "Al 2.75 -0.01 0.00", "Al 1.36 1.13 -2.19", "Al 1.12 0.97 2.42", "Al 0.77 -2.69 -0.55", "Al -2.46 0.90 1.36", "N 2.42 -1.78 -0.86", "N 0.82 -2.72 1.38", "Al 1.58 2.83 0.38", "N 2.68 -0.02 1.89"]}, "in_the_perfect_crystal": {"nearest_atoms": "3 N + 6 Al at 1.92–2.36 Å", "host_atoms_that_moved_over_0.3_bonds": 0, "Lowdin_charge_e": 0.85, "moment_added_to_the_cell_muB": 0.0, "charge_correction_eV": 0.06, "atoms": ["Li 0.00 0.00 0.00", "N -1.52 -0.88 0.78", "N 0.00 1.76 0.78", "N 1.52 -0.88 0.78", "Al -1.64 -0.95 -1.18", "Al 1.65 -0.95 -1.18", "Al 0.00 1.90 -1.18", "Al -1.61 0.93 1.44", "Al 0.00 -1.86 1.44", "Al 1.61 0.93 1.44", "N -1.53 0.89 -1.67", "N 0.00 -1.77 -1.67", "N 1.54 0.89 -1.67"]}}, "notes_on_the_results": {"doubts": ["Atoms over two bonds from the defect moved by up to 0.6 Å, so the core has shifted or been rebuilt, and the value holds for one defect in each 10 Å of line."]}, "run_times": ["r²SCAN relaxation of the host alone in the dipole's cell, with a search for lower electronic states, in our DFT code (672 atoms): 486 s on 16 vCPUs (AMD EPYC).", "a search of a defect's sites and shapes, with the learned potential PET-MAD, 2 runs (672 atoms): 189 to 730 s each on 16 vCPUs (AMD EPYC, Intel Xeon).", "r²SCAN relaxation of the defect in the dipole's cell, with a search for lower electronic states, in our DFT code, 40 runs (673 atoms): 24 to 71 s each on one H100.", "relaxations with a learned potential, and not DFT, 21 runs (673 atoms): 9 to 44 s each on one shared H100.", "r²SCAN relaxation of the host after the guest has left, in the dipole's cell, with a search for lower electronic states, in our DFT code, 14 runs (672 atoms): 23 to 54 s each on one H100.", "HSE06 single point of the defect in the dipole's cell, with a search for lower electronic states, in our DFT code, 6 runs (673 atoms): 40 to 51 s each on one H100.", "HSE06 single point of the host alone in the dipole's cell, with a search for lower electronic states, in our DFT code (672 atoms): 36 s on one H200.", "r²SCAN relaxation of carriers that the clean core traps, in the dipole's cell, with a search for lower electronic states, in our DFT code, 10 runs (672 atoms): 602 to 3,922 s each on 16 vCPUs (AMD EPYC, Intel Xeon).", "HSE06 single point of carriers that the clean core traps, in the dipole's cell, with a search for lower electronic states, in our DFT code, 2 runs (672 atoms): 37 to 50 s each on one H200.", "r²SCAN relaxation of the host after the guest has left, in the dipole's cell, with a search for lower electronic states, in our DFT code (672 atoms): 1,086 s on 16 vCPUs (Intel Xeon).", "HSE06 single point of carriers that the clean core traps, in the dipole's cell, with a search for lower electronic states, in our DFT code, 4 runs (672 atoms): 1,436 to 2,015 s each on 32 vCPUs (Intel Xeon).", "dielectric-dependent r²SCAN hybrid single point of the defect in the dipole's cell, with a search for lower electronic states, in our DFT code (673 atoms): 56 s on one H100.", "dielectric-dependent r²SCAN hybrid single point of the host alone in the dipole's cell, with a search for lower electronic states, in our DFT code (672 atoms): 53 s on one H200.", "r²SCAN relaxation of the host alone in the perfect supercell, with a search for lower electronic states, in our DFT code (672 atoms): 371 s on 16 vCPUs (AMD EPYC).", "r²SCAN relaxation of the defect in the perfect supercell, with a search for lower electronic states, in our DFT code, 12 runs (673 atoms): 23 to 58 s each on one H100.", "HSE06 single point of the defect in the perfect supercell, with a search for lower electronic states, in our DFT code, 3 runs (673 atoms): 39 to 42 s each on one H100.", "HSE06 single point of the host alone in the perfect supercell, with a search for lower electronic states, in our DFT code (672 atoms): 45 s on one H200.", "dielectric-dependent r²SCAN hybrid single point of the defect in the perfect supercell, with a search for lower electronic states, in our DFT code (673 atoms): 54 s on one H100.", "dielectric-dependent r²SCAN hybrid single point of the host alone in the perfect supercell, with a search for lower electronic states, in our DFT code (672 atoms): 54 s on one H200."]}